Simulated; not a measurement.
{"formula": "ZrMnCoSi2", "space_group": "I-4m2", "property": "magnetocrystalline anisotropy and orbital moments", "method": {"name": "r²SCAN with spin–orbit coupling, in the projected form, by second variation, summed by tetrahedra", "program": "dft", "known_error": "On 20 ferromagnetic metals in our tests, given their measured structures and orders, it had the measured easy direction for 16 and the anisotropy constant within a factor of two for 10, but another order can reverse its sign. r²SCAN has no unique form for spins that can tilt. On 60 random magnets with small cells, in the DFT code but with smearing, older PAW data and coarser k-meshes, the spin–orbit part in its multicollinear form, which we trust less, differed from the projected form's by a median of 21%, and had the other sign for 6. In the projected form, second variation came within 10% of self-consistent runs for 56 of the 58 of those that had both."}, "notes": ["The anisotropy is for 0 K, and includes the dipolar energy. We haven't tested the orbital moments against measurements.", "The remaining notes are on the crystal's structure and ground state.", "r²SCAN puts the magnetic metals Cr, Fe and Co too low in energy beside many of their compounds, so one that has been made can seem unstable, most of all where that element is among its competing phases.", "r²SCAN can give a metal moments that are too large, or that the real one lacks, and can choose the wrong order."], "values": {"anisotropy_constant_MJ_per_m3": -0.57, "anisotropy_energy_meV_per_magnetic_atom": -0.13, "easy_plane_at_right_angles_to": "c", "direction_is_clear_of_the_k_point_error": true, "field_that_turns_it_out_of_the_plane_T": 2.0, "spin_magnetisation_T": 0.73, "orbital_moments_μB": {"spins along c": {"Zr": 0.001, "Mn": 0.023, "Co": 0.041}, "spins along a": {"Zr": 0.004, "Mn": 0.025, "Co": 0.062}}}, "structure": {"cell": {"a": 3.74, "c": 10.275}, "sites": [["Zr", "2a", 0, 0, 0], ["Mn", "2c", 0, 0.5, 0.25], ["Co", "2d", 0, 0.5, 0.75], ["Si", "4e", 0, 0, 0.3871]], "relaxed_in": "r²SCAN", "starting_structure": "a calculated one from the Open Quantum Materials Database"}, "ground_state": {"method": "r²SCAN", "program": "dft", "energy_above_hull_meV_per_atom": 41, "magnetic_order": "ferromagnetic"}, "notes_on_the_results": {"notes": ["Spin–orbit coupling is added to the collinear state by second variation. In r²SCAN the spin moments within atomic spheres are Zr 0.06, Mn 3.11, Co 1.35, Si −0.05 μB. The magnetic atoms are taken to be those of Mn and Co.", "The spins lie in the plane at right angles to c. Along c they cost 0.128 meV per magnetic atom more, so K = −0.57 MJ/m³, to within about 0.01 from the k-points and how they are summed.", "In meV per magnetic atom, the energy along a less that along c is made of −0.092 from spin–orbit coupling in second variation with smearing, +0.004 from removing the smearing and −0.041 from the dipolar fields between the atoms (without a sample's shape). Half the change in each element's spin–orbit energy is Zr −0.037, Mn +0.008, Co −0.061, Si +0.000. That splits what two elements cause together equally between them, and would add up to the first part if second order were exact.", "Orbital moments are means over a site's atoms, projected on orthogonalised (Löwdin) atomic orbitals, in second variation, and positive where parallel to the atom's spin.", "As a magnet it has no easy axis, and so no magnetic hardness.", "The dipolar part is summed over the spin density of the run without spin–orbit coupling. It leaves out each atom's field on itself, taking an atom to be all the points that lie nearest to it. With touching spheres as the atoms, it would be −0.038 meV per magnetic atom, in place of −0.041.", "In its projected form, r²SCAN sees the spin density only along the direction that is being tested, so a tilt of the spins away from that direction has no exchange field.", "The finest k-mesh has 4,096 points. The directions' energies are summed on it by tetrahedra, which have no smearing but converge more slowly with the k-mesh. The density, the spin and orbital moments and the elements' shares have a Gaussian smearing of 0.1 eV. The PAW data and the cutoff, of 561 eV, are the defaults of the DFT code."]}, "run_times": {"this_property": ["r²SCAN single point (5 atoms, 512 k-points, spin-polarised): 15 s on 4 vCPUs (Intel Xeon).", "NumPy and SciPy, dipolar sum over the spin density: 2 s on 4 vCPUs (Intel Xeon).", "r²SCAN single point with force-theorem magnetic anisotropy, continued from the converged state, 2 runs (5 atoms, 512 k-points, spin-polarised): 30 s and 89 s (4,096-point k-mesh for the non-self-consistent bands) on 4 vCPUs (Intel Xeon).", "Together these used 9.1 vCPU-minutes."]}}